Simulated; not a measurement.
{"formula": "RuPd3Pt4", "space_group": "I4/mmm", "property": "plasma frequency and Fermi velocity", "method": {"name": "r²SCAN", "program": "The DFT code and BoltzTraP2 26.3.1", "known_error": "In our tests on 28 metals, its plasma frequencies missed the measured ones by 13% in the median and were mostly too high, most of all in the magnets Fe and FeSn, at 1.7 and 2.6 times the measured."}, "notes": ["BoltzTraP2 interpolated the bands from 15806 irreducible k-points. The sums over the Fermi surface are at 300 K, without spin–orbit coupling, averaged over magnetic domains. The plasma frequency is Drude's, unscreened. All electrons are taken to have one mean free path λ, which isn't calculated. Correlations that make electrons heavier are left out.", "These are the figures of the magnetic order that is given, and can change much with that order.", "The remaining notes are on the crystal's structure and ground state.", "The magnetic orders were compared without spin–orbit coupling, which is strong on Ru, and can change which is lowest.", "r²SCAN can give a metal moments that are too large, or that the real one lacks, and can choose the wrong order."], "values": {"plasma_frequency_eV": 3.72, "rms_fermi_velocity_1e5_m_per_s": 2.36, "resistivity_times_mean_free_path_1e-16_ohm_m2": 9.89, "lowest_plasma_frequency_eV": 3.55, "highest_plasma_frequency_eV": 3.8, "resistivity_times_mean_free_path_along_best_axis_1e-16_ohm_m2": 9.61, "resistivity_times_mean_free_path_along_worst_axis_1e-16_ohm_m2": 10.5}, "structure": {"cell": {"a": 3.906, "c": 15.735}, "sites": [["Ru", "2a", 0, 0, 0], ["Pd", "2b", 0, 0, 0.5], ["Pd", "4e", 0, 0, 0.2495], ["Pt", "8g", 0, 0.5, 0.1225]], "relaxed_in": "r²SCAN", "starting_structure": "a calculated one from the Alexandria database"}, "ground_state": {"method": "r²SCAN", "program": "dft", "energy_above_hull_meV_per_atom": 35, "magnetic_order": "antiferromagnetic"}, "notes_on_the_results": {"notes": ["The plasma frequency is 3.80 eV in the ab plane and 3.55 along c, with a root mean square of 3.72. On their own k-mesh, these sums have 1.43 states per eV and atom at the Fermi level.", "The resistivity times λ is 9.61 × 10⁻¹⁶ Ω m² in the ab plane and 10.5 along c, with a harmonic mean of 9.89."]}, "run_times": {"this_property": ["r²SCAN single point with band energies, 82 runs (16 atoms, 450 k-points, spin-polarised): from 47 s (bands at 322 k-points) to 5.8 min (bands at 323 k-points) on 16 vCPUs, summing to 2.6 h.", "BoltzTraP2, band interpolation and Boltzmann transport, 4 runs (16 atoms, 28 bands): from 4 s (86 irreducible k-points) to 12 s (1,897 irreducible k-points) on 4 vCPUs (AMD EPYC), summing to 26 s.", "BoltzTraP2, band interpolation and Boltzmann transport, 2 runs (16 atoms, 28 bands): 87 s (5,538 irreducible k-points) and 15 min (15,806 irreducible k-points) on 32 vCPUs (Intel Xeon).", "Together these used 50 vCPU-hours."]}}